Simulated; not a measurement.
{"material": "amorphous SiO₂/largely crystalline HfO₂ with an oxide layer of 75% Ta and 25% B", "family": "dipole layers between amorphous silica and largely crystalline hafnia", "design": {"dopant": "Ta", "codopant": "B", "share": 25}, "added_cations_1e14_per_cm2": {"B": 1.81, "Ta": 5.44}, "method": "Learned potentials made this structure. NEP89 quenched the two films, and PET-MAD relaxed them, and then, with every mass set to 25 u, melted the middle of the stack at 5000 K, held it at 3200 K for 4.5 ps, cooled it to 1400 K in 9 ps and then to 100 K, and relaxed it. r²SCAN at 500 eV (PAW, Γ point, dipole correction) then relaxed it for up to 12 steps, towards 0.12 eV/Å. Atoms tagged 0 stayed where the potentials put them, and those tagged 2 moved as one body. The undoped stacks' and crystalline oxides' values were calculated beforehand in the DFT code, with the same PAW files. A threshold shift is the vacuum step of a blank, which is the same stack with a layer of HfO₂, less this stack's.", "check_against_measurements": "This method missed its check: for six elements, differences between mean shifts were 0.32 V off, where 0.25 was allowed and predicting no change gives 0.44. That supports a large change's direction, and not its size. The other quantities are unchecked.", "limits": "There is no silicon channel, gate metal or fixed charge, and the layer was put at the interface by hand. The potentials have no explicit long-range electrostatics. PET-MAD's energies favour large dipoles more than r²SCAN's do, so it probably exaggerates differences between layers. The slab's free faces can set its gap. The melt's height is fixed by an assumed volume for each oxide, which the added thickness mostly repeats.", "note": "This is one small glass. Its step scatters from glass to glass by 0.6 to 1.2 V, depending on the layer, so only the mean of many is a prediction. A state's shares are as the DFT code divides it among the atoms, and another division would give other shares.", "zero_of_the_shifts": "The blank only adds HfO₂ to HfO₂, which should shift nothing, yet its vacuum step lies 0.26 ± 0.05 V from that of the stack with no layer, for an unknown cause. So the zero of these shifts is unsure by about that much, and those from the blank were mostly more negative than the measured ones. This layer's mean shift is negative from the blank and positive from the stack with no layer, so the calculation doesn't show which way it moves a threshold.", "threshold_shift_of_all_cells_V": {"mean": -0.189, "standard_error": 0.071, "cells": 127, "mean_from_the_stack_with_no_layer": 0.075}, "r2SCAN": {"vacuum_step_hafnia_less_silica_eV": -1.431, "slab_gap_eV": 4.14, "highest_filled_state_shares": {"O": 0.94, "Si": 0.01, "Hf": 0.01, "Ta": 0.01, "B": 0.02}, "lowest_empty_state_shares": {"O": 0.34, "Si": 0.0, "Hf": 0.13, "Ta": 0.52, "B": 0.0}, "threshold_shift_V": -0.196, "largest_force_left_eV_per_angstrom": 0.024, "dopants": {"B": {"effective_coordination_number": 3.42, "oxygen_bond_angstrom": 1.409, "share_of_its_oxygens_on_Si": 0.43, "share_of_its_oxygens_on_Hf": 0.29}, "Ta": {"effective_coordination_number": 4.89, "oxygen_bond_angstrom": 1.93, "share_of_its_oxygens_on_Si": 0.12, "share_of_its_oxygens_on_Hf": 0.68}}, "Si_O_Si_bridges": 44, "oxygens_on_one_Si": 8, "O_O_bonds": 0}, "structure_from_the_learned_potentials": {"cell_angstrom": [10.5, 10.5, 30.0], "elements": "O O O Si O Si Si Si O O O O O O Si O Si Si O O O O O O Si O Si O O Si Si Si O Si O O O Si Si O O O O O O O O Si O O O Si O Si O O O O O O Si O Si O Si O Si O Si O Si O O O O O O O Hf O O O O O O Hf Hf Hf O Hf O Hf O O Hf O O O O O O O O O O Hf O O Hf O O O O Hf O Hf Hf O O O O Hf O Hf O O Hf O O O Hf Hf O O Hf Hf Hf Hf O Hf Hf O O Hf O O Ta O O O O O O O Ta Ta O O O O O Ta O O Ta Ta O O B B", "tags": "10100011111111100111100011000101010111110011101110101110000000100111000011211211212212221111122212121121122211221111222221211221111121222221222111111111111111111111111111", "positions_angstrom": [[5.116, 3.652, 16.963], [4.009, 0.845, 6.025], [5.584, 0.823, 12.6], [4.506, 9.771, 6.14], [3.148, 3.468, 6.493], [2.521, 4.906, 7.089], [3.161, 5.092, 10.051], [9.149, 2.969, 9.512], [5.779, 8.792, 12.689], [9.672, 5.981, 11.326], [5.576, 2.206, 10.513], [1.085, 8.183, 10.309], [1.667, 5.54, 10.433], [4.618, 10.499, 14.64], [6.475, 3.479, 10.842], [4.399, 2.02, 8.385], [7.486, 9.611, 6.332], [4.075, 2.162, 9.963], [3.339, 1.376, 13.21], [3.191, 0.951, 10.569], [7.82, 10.278, 11.881], [7.993, 0.663, 6.19], [10.472, 0.589, 6.575], [8.596, 8.468, 5.917], [6.203, 10.112, 11.744], [6.977, 6.436, 11.339], [9.773, 7.464, 6.473], [3.448, 8.718, 5.429], [9.188, 4.302, 8.603], [2.497, 0.724, 12.032], [3.411, 1.947, 7.088], [8.35, 6.346, 12.249], [0.634, 7.739, 5.584], [0.185, 2.816, 12.046], [2.069, 1.305, 7.746], [1.094, 1.494, 12.195], [1.266, 7.049, 12.576], [8.905, 9.099, 11.827], [0.736, 5.717, 11.74], [7.979, 3.055, 10.581], [2.666, 6.396, 6.381], [0.243, 10.16, 8.97], [10.408, 9.425, 12.329], [3.338, 3.53, 10.443], [0.841, 4.287, 12.538], [9.349, 5.873, 6.4], [5.83, 9.778, 10.174], [1.213, 8.543, 11.896], [2.416, 9.581, 12.209], [8.902, 1.745, 8.469], [6.096, 4.688, 9.797], [9.834, 4.478, 7.114], [4.242, 6.082, 10.78], [6.015, 3.639, 13.986], [10.47, 2.872, 10.426], [1.863, 9.152, 7.269], [10.144, 7.732, 8.05], [6.03, 9.548, 5.559], [9.42, 3.087, 6.309], [0.948, 4.583, 7.263], [9.185, 1.55, 6.868], [3.348, 5.159, 8.446], [5.788, 6.241, 10.237], [7.209, 9.273, 7.894], [2.166, 7.961, 6.155], [6.329, 3.813, 12.426], [10.349, 8.642, 9.365], [8.47, 5.4, 13.538], [1.078, 0.036, 7.63], [4.611, 9.432, 7.738], [5.838, 8.989, 8.692], [5.655, 7.423, 9.081], [5.77, 2.725, 19.096], [2.856, 4.535, 19.968], [1.627, 4.342, 24.518], [3.246, 2.112, 19.31], [5.057, 1.003, 17.29], [4.066, 0.832, 24.568], [0.487, 9.511, 16.749], [5.64, 4.48, 20.882], [1.662, 2.595, 22.562], [1.17, 7.799, 16.016], [1.626, 0.841, 24.515], [6.878, 7.836, 24.519], [8.241, 4.198, 20.242], [5.503, 4.336, 23.045], [0.255, 4.338, 23.043], [8.172, 6.085, 24.143], [8.454, 7.875, 12.771], [7.37, 2.385, 20.446], [8.346, 6.214, 18.701], [1.624, 6.017, 20.471], [8.366, 0.756, 20.888], [4.068, 4.334, 24.569], [5.503, 0.834, 23.046], [9.316, 0.837, 24.571], [0.114, 2.613, 15.399], [1.664, 9.586, 22.561], [6.418, 8.654, 15.897], [9.319, 4.336, 24.569], [0.524, 4.364, 21.022], [8.259, 7.725, 20.828], [9.635, 2.589, 22.753], [3.606, 7.828, 17.471], [2.467, 2.622, 15.802], [8.17, 9.584, 24.144], [9.64, 9.59, 22.755], [4.386, 2.584, 22.756], [7.272, 9.61, 20.487], [1.242, 0.719, 16.321], [6.913, 6.087, 22.56], [9.638, 6.087, 22.75], [0.44, 7.853, 20.929], [4.57, 4.383, 18.942], [5.748, 7.885, 20.916], [9.22, 3.872, 14.626], [8.168, 2.586, 24.146], [4.388, 9.583, 22.753], [6.914, 9.581, 22.562], [6.878, 4.338, 24.516], [1.628, 7.835, 24.512], [7.422, 9.933, 17.152], [1.664, 6.083, 22.557], [9.578, 7.701, 19.343], [2.906, 7.613, 20.326], [4.388, 6.084, 22.753], [0.252, 0.84, 23.046], [5.734, 0.784, 20.822], [0.942, 0.841, 20.751], [5.509, 6.167, 18.946], [1.711, 9.493, 20.413], [1.486, 2.749, 20.218], [9.32, 7.834, 24.565], [5.89, 9.518, 18.82], [0.255, 7.836, 23.041], [5.506, 7.834, 23.046], [2.919, 6.084, 24.141], [2.918, 2.586, 24.144], [4.068, 7.834, 24.569], [7.06, 5.95, 20.424], [2.92, 9.583, 24.143], [6.912, 2.585, 22.563], [6.875, 0.835, 24.516], [4.55, 8.012, 19.234], [7.404, 1.15, 18.471], [7.987, 3.549, 17.651], [9.502, 4.602, 18.187], [9.802, 4.946, 16.421], [7.275, 3.456, 15.037], [5.036, 4.831, 14.488], [8.447, 9.242, 18.816], [9.156, 9.43, 16.331], [5.038, 2.382, 14.421], [0.656, 9.111, 18.702], [5.237, 8.822, 14.49], [2.75, 6.849, 16.104], [2.461, 5.305, 14.962], [9.0, 8.648, 10.256], [3.456, 9.959, 19.523], [3.815, 7.636, 14.751], [3.337, 5.224, 17.227], [4.704, 0.909, 19.093], [0.375, 6.088, 18.879], [9.401, 2.74, 12.994], [6.653, 2.347, 17.043], [3.677, 4.015, 15.636], [7.347, 1.024, 15.941], [0.24, 3.216, 18.719], [1.217, 1.999, 15.818], [4.649, 1.155, 13.655]]}, "structure_after_r2SCAN": {"cell_angstrom": [10.5, 10.5, 30.0], "elements": "O O O Si O Si Si Si O O O O O O Si O Si Si O O O O O O Si O Si O O Si Si Si O Si O O O Si Si O O O O O O O O Si O O O Si O Si O O O O O O Si O Si O Si O Si O Si O Si O O O O O O O Hf O O O O O O Hf Hf Hf O Hf O Hf O O Hf O O O O O O O O O O Hf O O Hf O O O O Hf O Hf Hf O O O O Hf O Hf O O Hf O O O Hf Hf O O Hf Hf Hf Hf O Hf Hf O O Hf O O Ta O O O O O O O Ta Ta O O O O O Ta O O Ta Ta O O B B", "tags": "10100011111111100111100011000101010111110011101110101110000000100111000011211211212212221111122212121121122211221111222221211221111121222221222111111111111111111111111111", "positions_angstrom": [[4.991, 3.435, 16.804], [4.009, 0.845, 6.025], [5.572, 0.744, 12.577], [4.506, 9.771, 6.14], [3.148, 3.468, 6.493], [2.521, 4.906, 7.089], [3.155, 5.063, 10.047], [9.139, 2.969, 9.494], [5.714, 8.691, 12.566], [9.66, 5.939, 11.298], [5.561, 2.158, 10.506], [1.083, 8.162, 10.294], [1.656, 5.491, 10.429], [4.447, 10.351, 14.494], [6.448, 3.448, 10.79], [4.399, 2.02, 8.385], [7.486, 9.611, 6.332], [4.059, 2.128, 9.954], [3.329, 1.382, 13.088], [3.163, 0.898, 10.503], [7.806, 10.208, 11.911], [7.993, 0.663, 6.19], [10.472, 0.589, 6.575], [8.596, 8.468, 5.917], [6.198, 10.048, 11.717], [6.97, 6.387, 11.3], [9.773, 7.464, 6.473], [3.448, 8.718, 5.429], [9.188, 4.302, 8.603], [2.465, 0.673, 11.96], [3.411, 1.947, 7.088], [8.331, 6.28, 12.217], [0.634, 7.739, 5.584], [0.161, 2.752, 11.978], [2.069, 1.305, 7.746], [1.06, 1.427, 12.128], [1.247, 6.99, 12.557], [8.895, 9.036, 11.841], [0.712, 5.658, 11.723], [7.961, 3.057, 10.549], [2.666, 6.396, 6.381], [0.243, 10.16, 8.97], [10.398, 9.353, 12.35], [3.334, 3.5, 10.443], [0.78, 4.219, 12.512], [9.349, 5.873, 6.4], [5.839, 9.794, 10.141], [1.204, 8.488, 11.884], [2.404, 9.537, 12.193], [8.902, 1.745, 8.469], [6.063, 4.661, 9.752], [9.834, 4.478, 7.114], [4.236, 6.056, 10.773], [5.943, 3.539, 13.914], [10.482, 2.856, 10.364], [1.863, 9.152, 7.269], [10.144, 7.732, 8.05], [6.03, 9.548, 5.559], [9.42, 3.087, 6.309], [0.948, 4.583, 7.263], [9.185, 1.55, 6.868], [3.348, 5.159, 8.446], [5.773, 6.216, 10.208], [7.209, 9.273, 7.894], [2.166, 7.961, 6.155], [6.273, 3.76, 12.372], [10.345, 8.641, 9.362], [8.41, 5.291, 13.473], [1.078, 0.036, 7.63], [4.611, 9.432, 7.738], [5.838, 8.989, 8.692], [5.655, 7.423, 9.081], [5.605, 2.44, 18.891], [2.67, 4.248, 19.732], [1.444, 4.053, 24.265], [3.091, 1.83, 19.096], [4.881, 0.778, 17.047], [3.883, 0.544, 24.315], [0.349, 9.229, 16.473], [5.452, 4.209, 20.642], [1.479, 2.306, 22.309], [0.974, 7.476, 15.778], [1.443, 0.552, 24.262], [6.696, 7.547, 24.266], [8.065, 3.927, 20.064], [5.321, 4.047, 22.792], [0.072, 4.049, 22.79], [7.989, 5.796, 23.89], [8.443, 7.798, 12.766], [7.21, 2.098, 20.204], [8.167, 5.921, 18.489], [1.449, 5.731, 20.23], [8.193, 0.462, 20.635], [3.886, 4.045, 24.316], [5.32, 0.545, 22.793], [9.134, 0.548, 24.318], [-0.008, 2.392, 15.246], [1.481, 9.297, 22.308], [6.204, 8.414, 15.697], [9.136, 4.048, 24.316], [0.342, 4.078, 20.772], [8.093, 7.448, 20.597], [9.452, 2.3, 22.5], [3.464, 7.588, 17.185], [2.335, 2.376, 15.646], [7.987, 9.295, 23.891], [9.457, 9.301, 22.502], [4.204, 2.295, 22.502], [7.087, 9.324, 20.237], [1.116, 0.417, 15.988], [6.731, 5.798, 22.307], [9.455, 5.798, 22.496], [0.262, 7.574, 20.674], [4.403, 4.102, 18.75], [5.57, 7.611, 20.66], [9.141, 3.712, 14.502], [7.986, 2.297, 23.893], [4.206, 9.294, 22.5], [6.732, 9.292, 22.309], [6.695, 4.05, 24.263], [1.445, 7.546, 24.259], [7.27, 9.673, 16.898], [1.482, 5.794, 22.304], [9.396, 7.424, 19.099], [2.721, 7.323, 20.036], [4.206, 5.795, 22.5], [0.07, 0.551, 22.792], [5.567, 0.496, 20.586], [0.778, 0.551, 20.504], [5.337, 5.892, 18.711], [1.53, 9.208, 20.146], [1.326, 2.46, 19.987], [9.137, 7.546, 24.312], [5.705, 9.251, 18.565], [0.073, 7.547, 22.788], [5.324, 7.545, 22.793], [2.737, 5.795, 23.888], [2.736, 2.297, 23.891], [3.886, 7.545, 24.316], [6.882, 5.684, 20.18], [2.737, 9.294, 23.89], [6.729, 2.296, 22.31], [6.693, 0.546, 24.263], [4.37, 7.734, 18.967], [7.212, 0.853, 18.222], [7.865, 3.224, 17.499], [9.348, 4.309, 18.02], [9.679, 4.724, 16.279], [7.201, 3.299, 14.942], [4.938, 4.7, 14.403], [8.247, 8.941, 18.568], [9.013, 9.187, 16.098], [4.996, 2.251, 14.396], [0.468, 8.851, 18.434], [5.024, 8.654, 14.308], [2.59, 6.592, 15.836], [2.346, 5.03, 14.723], [9.003, 8.624, 10.262], [3.285, 9.678, 19.289], [3.592, 7.457, 14.476], [3.167, 4.974, 17.013], [4.55, 0.627, 18.85], [0.201, 5.809, 18.655], [9.333, 2.63, 12.85], [6.494, 2.088, 16.801], [3.554, 3.763, 15.462], [7.176, 0.768, 15.683], [0.088, 2.906, 18.49], [1.095, 1.738, 15.604], [4.596, 1.041, 13.586]]}, "run_times": ["melt and quench of 2 cells with the learned potential PET-MAD, 64 runs (170 atoms): 2,229 to 7,857 s each on 4 vCPUs (AMD EPYC, Intel Xeon).", "r²SCAN relaxation, 128 runs (170 atoms): 117 to 1,176 s each on 16 vCPUs (AMD EPYC, Intel Xeon).", "HSE06 single point, 4 runs (170 atoms): 427 to 1,407 s each on 16 vCPUs (AMD EPYC, Intel Xeon)."]}